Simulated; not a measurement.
{"formula": "CeB6", "space_group": "Pm-3m", "property": "sound speeds, the Debye temperature, and rough estimates of the thermal conductivity", "method": {"name": "Christoffel's equation for sound, starting from the crystal as relaxed in LDA", "program": "dft", "run_in": "LDA", "by_quantity": ["Debye temperature, longitudinal speed of sound, transverse speed of sound: LDA, from the elastic constants"], "in_general": "The elastic constants, from strained cells in the ground state's own method, give the speeds and the Debye temperature. Cahill's model gives the conductivity of a glass, and Slack's formula a rough one for the crystal, with no scattering calculated and the anharmonicity guessed from Poisson's ratio. In our test on 51 measured crystals, with r²SCAN's elastic constants, Slack's was typically off by a factor of 2.6, either way. The ground state's own program gives the stresses. Our own scripts fit the elastic constants to them, and apply the published formulas."}, "structure": {"cell": {"a": 4.057}, "sites": [["Ce", "1a", 0, 0, 0], ["B", "6f", 0.1986, 0.5, 0.5]], "relaxed_in": "LDA", "starting_structure": "a measured one from the Crystallography Open Database"}, "values": {"longitudinal_sound_speed_of_a_polycrystal_in_km/s": 8.39, "shear_sound_speed_of_a_polycrystal_in_km/s": 5.02, "Debye_mean_of_the_sound_speeds_in_km/s": 5.35, "highest_sound_speed_in_any_direction_in_km/s": 10.15, "lowest_sound_speed_in_any_direction_in_km/s": 3.93, "acoustic_impedance_of_a_polycrystal_in_MRayl": 42.8, "Debye_temperature_from_the_elastic_constants_in_K": 750, "least_lattice_thermal_conductivity_at_300_K_by_Cahill's_model_in_W/(m_K)": 1.61, "lattice_thermal_conductivity_at_300_K_by_Slack's_formula_in_W/(m_K)": null}, "notes_on_the_results": {"notes": ["Sound, from the elastic constants by the DFT code's LDA: in a polycrystal 8.39 km/s lengthwise and 5.02 in shear, from a bulk modulus of 188 GPa, a shear modulus of 128 GPa and a density of 5.10 g/cm³. Its acoustic impedance is 42.8 MRayl.", "The three waves' speeds in km/s are 10.15, 3.93 and 3.93 along a. Over all directions they range from 3.93 to 10.15.", "Debye temperature: 750 K, from a mean speed of 5.35 km/s, which is over the single crystal's directions and weights the slowest waves most.", "Cahill's model gives 1.61 W/(m K) at 300 K for the conductivity that its lattice would have as a glass, which is roughly the least that it could have.", "In LDA it is a metal, whose electrons carry and scatter heat, so Slack's estimate is left out."]}, "run_times": {"this_calculation": ["LDA relaxation in a fixed cell for the elastic constants, 3 runs (7 atoms, 17×17×17 k-mesh, spin-polarised): from 11 s (2 steps) to 1.8 min (5 steps) on 16 vCPUs, summing to 3.5 min."]}}